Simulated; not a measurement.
{"formula": "Ba(BrO3)2", "space_group": "C2/c", "property": "elastic stiffness", "method": {"name": "r²SCAN, from the stresses under strains of about 1% with the atoms relaxed, at 0 K", "program": "dft", "known_error": "In our tests of r²SCAN on semiconductors and insulators without moments, the bulk modulus was typically 6% from the measured one (167 crystals), and the shear modulus 4%, mostly too high (57)."}, "notes": ["The constants are the independent ones, in Voigt's notation, with x along a and y in the plane of a and b.", "The first three moduli are a polycrystal's, as Hill's means of Reuss's and Voigt's bounds, and they give the sound speeds and the Debye temperature. The hydrostatic bulk modulus is a single crystal's, in the limit of zero pressure. The minimum conductivity is Cahill's estimate of what vibrations alone would carry in the same solid fully disordered, at high temperature, and isn't the crystal's.", "An elastically stable crystal can still have unstable vibrations.", "The remaining notes are on the crystal's structure and ground state.", "The gap in r²SCAN is typically 20 to 30% too narrow, by our tests."], "caution": "Some of these results are doubtful; see the notes after them.", "structure": {"cell": {"a": 12.352, "b": 7.994, "c": 8.582, "beta": 129.47}, "sites": [["Ba", "4e", 0, 0.1473, 0.25], ["Br", "8f", 0.1908, 0.4864, 0.6863], ["O", "8f", 0.0975, 0.3397, 0.087], ["O", "8f", 0.1435, 0.052, 0.6505], ["O", "8f", 0.1894, 0.4055, 0.5059]], "relaxed_in": "r²SCAN", "starting_structure": "a measured one from the Crystallography Open Database"}, "values": {"bulk_modulus_GPa": 21.7, "shear_modulus_GPa": 15.4, "young_modulus_GPa": 37.3, "poisson_ratio": 0.21, "elastically_stable": true, "elastic_constants_GPa": {"C11": 65.5, "C12": 21.3, "C13": 14.4, "C22": 21.6, "C23": 8.5, "C33": 56.7, "C44": 20.4, "C55": 18.1, "C66": 22.0, "C15": 4.3, "C25": -6.4, "C35": 5.2, "C46": -3.7}, "density_g_per_cm3": 3.99, "hydrostatic_bulk_modulus_GPa": 17.6, "bulk_modulus_bounds_GPa": [17.6, 25.8], "shear_modulus_bounds_GPa": [12.0, 18.7], "universal_anisotropy_index": 3.3, "bulk_over_shear_modulus": 1.41, "young_moduli_along_x_y_z_GPa": [37.5, 10.6, 49.7], "linear_compressibilities_along_x_y_z_per_TPa": [-5.04, 52.6, 9.46], "longitudinal_sound_speed_km_per_s": 3.25, "transverse_sound_speed_km_per_s": 1.96, "mean_sound_speed_km_per_s": 2.17, "debye_temperature_K": 246, "minimum_lattice_thermal_conductivity_W_per_m_K": 0.58}, "ground_state": {"method": "r²SCAN", "program": "dft", "energy_above_hull_meV_per_atom": 119, "magnetic_order": "none"}, "notes_on_the_results": {"notes": ["The crystal is so anisotropic that its polycrystal's moduli are only a rough guide."]}, "run_times": {"this_property": ["r²SCAN relaxation in a fixed cell for the elastic constants, 9 runs (18 atoms, 60 k-points): from 10 s (2 steps) to 21 s (6 steps) on 16 vCPUs (AMD EPYC), summing to 2.4 min."]}}